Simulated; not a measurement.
{"step": "SiHN(C(CH3)(NCH3))(CH3)* → Me-amd* + SiH*", "abbreviations": {"Me-amd": "N,N'-dimethylacetamidinate, C4H9N2"}, "face": "Ni(111)", "about": "Part of a network of reactions for the thermal atomic layer deposition of Ni on itself. The slab was cut from the crystal at rev-vdW-DF2's lattice (a = 3.497 Å), and is 6.1 Å thick, with its lowest 50% of atoms held. It's a magnet in rev-vdW-DF2, with up to 0.7 μB on an atom, and the learned potentials that proposed its structures take no spin. In rev-vdW-DF2's tests of this slab with Cl, CO and an adatom, a finer k-mesh than the energies' moved an energy of adsorption by up to 0.01 eV (0.8%), a wider cell (where the site was the same) by 0.007 eV (0.4%), and more held layers by 0.01 eV (0.6%), where the percentages are of those energies' mean size. r²SCAN+rVV10 makes the clean slab a stronger magnet than rev-vdW-DF2 does (0.81 μB an atom against 0.65), and can stand apart on it: counted from CH₄ and H₂, it puts a C atom 0.48 eV higher, against at most 0.13 on the pure metals without spin.", "method": "Plane-wave PAW DFT in our DFT code. rev-vdW-DF2 made the structures and vibrations, from starts that learned potentials proposed, and r²SCAN+rVV10, optB88-vdW and RPBE are single points on those structures. optB88-vdW is close kin to rev-vdW-DF2, so their agreement shows little, and RPBE has no dispersion, so it binds large fragments too weakly. A star marks what is adsorbed. Each fragment is alone in its cell on a clean face, where a film that grows is crowded and rough. Energies are electronic, with no zero-point energy unless they say so. The slab is Ni64, with its lowest 32 atoms held, in a cell of 0.85 nm² by 25 Å, with a dipole correction. Its k-mesh is 2×2 shifted for structures and 3×3 shifted for energies, which are extrapolated from a Gaussian smearing of 0.2 eV. Each energy had a search for lower electronic states. rev-vdW-DF2's also tested for a magnet, and the other methods have spin only where it found one. Wavenumbers are with the slab held still, so by the reduced mass the stretch of a bond to one of its atoms is too low, by up to about half where that atom is much the lighter. Reactants and products are each at their lowest found, and apart, from runs that aren't among those timed here. Atoms count as bonded within 1.22 times the sum of their covalent radii plus 0.1 Å, and hollows of different stacking aren't told apart.", "search": "The learned potential PET-MAD began 18 scans and 40 guesses with the bonds half made, and refined the lowest, which it also tried at 24 other places. Another learned potential climbed from 32 copies of the lowest tops. DFT tried 2 of the lowest paths, and a lower one may exist. Moves between sites and conformers are taken to be faster than the step. One calculator jumped between all these structures, which is the likely cause of any warning on its trajectory's energy.", "known_errors": ["Against 15 barriers of small molecules on Ru, Rh, Ir and NiAl, derived from measurements (three are those of functionals that match molecular beams, one of them RPBE), the mean absolute error was 0.41 eV (46% of the mean size) in rev-vdW-DF2, 0.50 (55%) in r²SCAN+rVV10, 0.35 (39%) in optB88-vdW and 0.16 (18%) in RPBE. On average rev-vdW-DF2 put the 7 from the gas 0.56 eV (77%) too low, the 5 splittings on the surface 0.29 eV (31%) too low and the 3 recombinations 0.28 eV (22%) too high. In rev-vdW-DF2, 29 differences between them of over 0.2 eV (0.87 on average) were 58% off, and 86% had the right sign. So rev-vdW-DF2 missed our pass mark (0.2 eV and 25%, with differences under 50% off and 85% right in sign). RPBE met it. Trends between faces are barely tested. No measured case had a halogen, a precursor or a large ligand, or was on Mo or a silicide.", "A random 162 steps were searched again on PET-MAD alone, about three times as hard and from another seed. In rev-vdW-DF2 its top was over 0.1 eV lower (about 14% of a typical barrier) in 24, and that much higher in 11. Only 10 of the lower ones were converged saddles that lead to the products, and those were at most 0.5 eV lower.", "As a test of the program alone, VASP made r²SCAN+rVV10 single points on the same structures for 1099 steps of smaller fragments without spin. Its barriers differed from our DFT code's by a mean 0.004 eV (0.6% of their mean size), and by at most 0.03."], "outcome": "The top is a saddle that was converged on DFT's forces, with a negative curvature along its mode. DFT relaxations from its two sides gave the structures before and after it. Those could stop at 0.05 eV/Å, so either may be a shelf and no true minimum.", "top_above_the_reactants_eV": {"rev-vdW-DF2": 0.21, "r²SCAN+rVV10": 0.26, "optB88-vdW": 0.2, "RPBE": 0.21, "range": "0.06 eV, 27% of their mean size (0.06 eV without RPBE)"}, "reaction_energy_eV": {"rev-vdW-DF2": -0.04, "r²SCAN+rVV10": -0.09, "optB88-vdW": -0.02, "RPBE": -0.02, "range": "0.07 eV, of values near zero (0.07 eV without RPBE)", "signs": "too near zero to tell"}, "rates": {"about": "By transition-state theory, at kT/h over the highest in free energy of the top and the two sides, with no tunnelling, diffusion or count of equivalent paths. Where two fragments meet, a constant is per site, and is to be multiplied by both coverages. The adsorbate's atoms vibrate harmonically on a rigid slab, with imaginary modes and those under 50 cm⁻¹ raised to that, which understates the entropy of what is loosely bound.", "°C": [200, 300, 400], "forward": {"rev-vdW-DF2_zero_point_change_to_the_top_eV": -0.03, "rev-vdW-DF2_prefactor_over_the_top_at_300_°C_per_s": "7.3e+12", "log10_rate_constant_per_s": {"rev-vdW-DF2": [11.0, 11.4, 11.6], "r²SCAN+rVV10": [10.4, 10.9, 11.2], "optB88-vdW": [11.0, 11.4, 11.6], "RPBE": [11.0, 11.3, 11.6], "range": [0.6, 0.5, 0.4], "range_without_RPBE": [0.6, 0.5, 0.4]}}, "backward": {"rev-vdW-DF2_zero_point_change_to_the_top_eV": 0.0, "rev-vdW-DF2_prefactor_over_the_top_at_300_°C_per_s": "3.2e+12", "log10_rate_constant_per_s": {"rev-vdW-DF2": [9.8, 10.3, 10.6], "r²SCAN+rVV10": [8.8, 9.4, 9.9], "optB88-vdW": [10.1, 10.6, 10.9], "RPBE": [10.1, 10.5, 10.8], "range": [1.3, 1.2, 1.0], "range_without_RPBE": [1.3, 1.2, 1.0]}}}, "in_rev-vdW-DF2": {"apart": {"SiHN(C(CH3)(NCH3))(CH3)*": "N to 1 Ni (×2); Si to 3 Ni", "Me-amd*": "N to 1 Ni; N to 2 Ni", "SiH*": "Si to 3 Ni"}, "along_the_path": {"before": {"eV_against_the_top_on_the_structures_mesh": -0.21, "parting_N11–Si16_Å": 1.92, "bonded": "N to 1 Ni (×2); Si to 3 Ni"}, "top": {"eV_against_the_top_on_the_structures_mesh": 0.0, "parting_N11–Si16_Å": 2.54, "bonded": "N to 1 Ni (×2); Si to 3 Ni"}, "after": {"eV_against_the_top_on_the_structures_mesh": -0.06, "parting_N11–Si16_Å": 3.24, "bonded": "N to 1 Ni (×2); Si to 3 Ni"}}, "at_the_top": {"bonds_to_the_slab_Å": {"N5–Ni(s)": [1.93], "N11–Ni(s)": [1.96], "Si16–Ni(s)": [2.16, 2.16, 2.31]}, "own_bonds_Å": {"C1–N5": 1.47, "N5–C6": 1.32, "C6–C7": 1.51, "C6–N11": 1.36, "N11–C12": 1.47, "Si16–H17": 1.51}, "bader_charge_e": 0.2, "bader_charges_e": {"C1": 0.32, "N5": -1.09, "C6": 1.0, "C7": 0.01, "N11": -1.1, "C12": 0.31, "Si16": 1.25}, "work_function_eV": {"clean": 5.33, "with_it": 3.76}, "d_band_centre_of_the_bonded_atoms_when_clean_eV": -1.46, "moment_of_the_cell_μB": {"clean": 41.45, "with_it": 39.9}, "largest_move_of_a_slab_atom_Å": 0.19, "wavenumbers_cm-1": "131i 54 80 101 103 119 178 199 223 237 244 254 282 364 379 433 437 521 545 602 613 804 950 1000 1017 1067 1079 1095 1123 1131 1331 1352 1370 1395 1406 1417 1422 1426 1438 1458 1497 2050 2876 2885 2927 2944 2948 2956 2966 3014 3074", "structure_Å": "C1 0.00 0.00 2.83; H2 -0.55 0.29 3.74; H3 0.05 0.89 2.19; H4 1.04 -0.27 3.09; N5 -0.68 -1.07 2.10; C6 -1.17 -2.10 2.78; C7 -0.89 -2.27 4.25; H8 -1.78 -2.05 4.85; H9 -0.07 -1.63 4.59; H10 -0.61 -3.31 4.45; N11 -1.95 -3.01 2.15; C12 -2.36 -4.20 2.90; H13 -2.80 -3.95 3.88; H14 -3.12 -4.74 2.32; H15 -1.51 -4.89 3.05; Si16 -4.15 -1.85 1.63; H17 -4.25 -1.79 3.13; Ni(s) -0.69 -0.96 0.18; Ni(s) -1.97 -3.12 0.19; Ni(s) -4.47 -3.20 -0.02; Ni(s) -5.63 -0.99 0.08; Ni(s) -3.15 -0.89 -0.03"}}, "run_times": ["a search for a fragment's poses with the learned potential PET-MAD (81 atoms): 606 s on 16 vCPUs (Intel Xeon).", "a search for a step's saddles with the learned potential PET-MAD (81 atoms): 601 s on 16 vCPUs (AMD EPYC).", "rev-vdW-DF2 search for a saddle and its ends in our DFT code, with the learned potential PET-MAD choosing the steps (81 atoms): 762 s on 16 vCPUs (AMD EPYC).", "rev-vdW-DF2 relaxation of a slab in our DFT code (64 atoms): 78 s on 16 vCPUs (AMD EPYC).", "rev-vdW-DF2 single point on a slab in our DFT code, with a search for lower electronic states, 3 runs (64 to 81 atoms): 123 to 237 s each on 16 vCPUs (AMD EPYC, Intel Xeon).", "r²SCAN+rVV10 single point on a slab in our DFT code, with a search for lower electronic states, 2 runs (64 to 81 atoms): 711 to 859 s each on 16 vCPUs (AMD EPYC, Intel Xeon).", "optB88-vdW single point on a slab in our DFT code, with a search for lower electronic states, 2 runs (64 to 81 atoms): 305 to 463 s each on 16 vCPUs (Intel Xeon).", "RPBE single point on a slab in our DFT code, with a search for lower electronic states, 2 runs (64 to 81 atoms): 187 to 228 s each on 16 vCPUs (Intel Xeon).", "searches for saddles and their ends with a learned potential, and not DFT (81 atoms): 17 s on one shared H100.", "rev-vdW-DF2 force constants of an adsorbate by finite differences in our DFT code, 3 runs (81 atoms): 1,190 to 2,507 s each on 16 vCPUs (Intel Xeon)."]}